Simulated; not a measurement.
{"formula": "PtAg3", "space_group": "R-3m", "property": "Bader charges", "method": {"name": "r²SCAN, with Bader's analysis of the density", "program": "our DFT code", "known_error": "In our tests on over 100 crystals, our DFT code's and VASP's mean charges of an element differed by 0.01 e in the median, and by about 0.3 e at most, in perchlorates, where our DFT code's match a calculation with all the electrons."}, "notes": ["Sites are numbered by element in the order of the structure's list, and are given only where an element's atoms differ by 0.05 e or more.", "A Bader charge is not an oxidation state: in a salt it's usually smaller, and in an alloy it also counts how the atoms share the space.", "Our own script averages the atoms' charges, and gives any maximum of the density on a bond between two like atoms of a non-metal or metalloid to those atoms.", "Electrons between the atoms, as in an electride, count as an atom's unless the density has a maximum there.", "The values leave out spin–orbit coupling."], "structure": {"cell": {"a": 2.835, "c": 28.488}, "sites": [["Pt", "3a", 0, 0, 0], ["Ag", "3b", 0, 0, 0.5], ["Ag", "6c", 0, 0, 0.2509]], "relaxed_in": "r²SCAN", "starting_structure": "a calculated one from the Alexandria database"}, "values": {"mean_charges_e": {"Pt": -0.25, "Ag": 0.08}, "charges_of_unlike_sites_e": {"Ag1": 0.01, "Ag2": 0.12}, "mean_basin_volumes_Å3": {"Pt": 17.8, "Ag": 16.1}}, "ground_state": {"method": "r²SCAN", "program": "our DFT code", "energy_above_hull_meV_per_atom": 6, "magnetic_order": "none"}, "run_times": {"this_property": ["Our DFT code, r²SCAN single point with Bader charges (4 atoms, 3,456 k-points): 17 s on 4 vCPUs (AMD EPYC)."]}}